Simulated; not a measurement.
{"formula": "Pt5AuZn6", "space_group": "Cmmm", "property": "relaxed structure and formation energy", "method": {"name": "r²SCAN", "program": "our DFT code", "known_error": "On alloys and other crystals with few anions or none in our tests, it missed measured formation enthalpies by 0.05 eV per atom and volumes by 1.5% on average. Its competing phases and elements may have used any of our builds. Put on one zero, their energies agreed within 0.13 meV per atom in nine of ten, but about one magnetic run in fifty ended in another state."}, "notes": ["A learned potential took the relaxation's first steps, and DFT finished it. No distortion of lower symmetry was looked for, except any that an order of spins or orbitals brings, so the crystal may be unstable against one.", "The values with spin–orbit coupling rest on a further run, with no atom moved. All the others leave it out. In our tests on six compounds, our DFT code and VASP differed by 0.01 eV per atom on average in the coupling's effect on the formation energy.", "The hull is built from a list of measured and predicted phases of these elements, in the same method. Most of those were relaxed by a learned potential and then loosely by DFT, which in a few left the potential's cell as it was.", "In our tests the cohesive energies of 22 transition metals missed by 0.4 eV per atom on average, and a compound carries its elements' errors in proportion.", "The states at the Fermi level are averaged over about 0.1 eV.", "A label such as Pt1 counts that element's sites, in the structure's order.", "The formation energy is relative to fcc Pt, fcc Au and hcp Zn.", "Our list of phases has no other structure of this formula, so none was compared."], "values": {"formation_energy_eV_per_atom": -0.564, "energy_above_hull_meV_per_atom": 1, "cohesive_energy_eV_per_atom": 3.95, "band_gap_eV": 0.0, "states_at_fermi_level_per_eV_per_atom": 0.19, "unenhanced_sommerfeld_coefficient_mJ_per_K2_per_mol_of_atoms": 0.45, "density_g_per_cm3": 15.06, "volume_Å3_per_atom": 14.37, "magnetic_order": "none", "formation_energy_with_spin_orbit_eV_per_atom": -0.54, "band_gap_with_spin_orbit_eV": 0.0, "states_at_fermi_level_with_spin_orbit_per_eV_per_atom": 0.2, "dimensions_of_bonding": 3, "is_polar": false, "nearest_neighbours_Å": {"Pt–Zn": 2.65, "Au–Zn": 2.72}, "neighbours": {"Pt1": "8 Zn (4 at 2.65 and 4 at 2.69 Å) and 4 Pt at 2.84 Å [cuboctahedron]", "Pt2": "8 Zn (4 at 2.65 and 4 at 2.67 Å) and 4 Pt (2 at 2.84 and 2 at 2.85 Å) [cuboctahedron]", "Pt3": "8 Zn (2 at 2.68, 4 at 2.70 and 2 at 2.71 Å), 2 Au at 2.84 Å and 2 Pt at 2.85 Å [cuboctahedron]", "Au": "8 Zn (4 at 2.72 and 4 at 2.73 Å) and 4 Pt at 2.84 Å [cuboctahedron]", "Zn1": "6 Pt (4 at 2.65 and 2 at 2.71 Å), 2 Au at 2.72 Å and 4 Zn at 2.87 Å [cuboctahedron]", "Zn2": "7 Pt at 2.65 to 2.70 Å, 1 Au at 2.73 Å and 4 Zn (2 at 2.79 and 2 at 2.87 Å) [cuboctahedron]"}, "lowest_mixture_of_other_formulas": [{"formula": "PtZn", "space_group": "P4/mmm", "share_of_atoms": 0.833, "formation_energy_eV_per_atom": -0.632, "structure_is_from": "the Materials Project"}, {"formula": "AuZn", "space_group": "P2_13", "share_of_atoms": 0.167, "formation_energy_eV_per_atom": -0.232, "structure_is_by_analogy": true}], "energy_above_that_mixture_meV_per_atom": 1}, "structure": {"cell": {"a": 4.02, "b": 12.056, "c": 7.118}, "sites": [["Pt", "2a", 0, 0, 0], ["Pt", "4i", 0, 0.334, 0], ["Pt", "4j", 0, 0.3338, 0.5], ["Au", "2d", 0, 0, 0.5], ["Zn", "4l", 0, 0.5, 0.2432], ["Zn", "8n", 0, 0.1695, 0.246]], "relaxed_in": "r²SCAN", "before_relaxation": {"source": "a calculated one from the Alexandria database", "space_group": "Cmmm", "cell": {"a": 4.085, "b": 12.239, "c": 7.129}, "sites": [["Pt", "2a", 0, 0, 0], ["Pt", "4i", 0, 0.3342, 0], ["Pt", "4j", 0, 0.3337, 0.5], ["Au", "2d", 0, 0, 0.5], ["Zn", "4l", 0, 0.5, 0.2433], ["Zn", "8n", 0, 0.1696, 0.246]]}}, "notes_on_the_results": {"notes": ["The AuZn in the mixture lies 10 meV per atom below a measured form, which is in space group Pm-3m (COD 1510322).", "The relaxed crystal is itself among the listed phases, one from Alexandria.", "No lower state came from starting with parallel spins."]}, "run_times": {"relaxation_and_ground_state": ["The learned potential PET-MAD, first guess at the structure, which DFT may not use (12 atoms): 10 s on 4 vCPUs (Intel Xeon).", "Our DFT code, r²SCAN single point, 5 runs (12 atoms): from 15 s (48 k-points, spin-polarised) to 35 s (480 k-points) on 4 vCPUs (AMD EPYC), summing to 1.9 min.", "Our DFT code, r²SCAN relaxation, 2 runs (12 atoms, 5 steps): 11 s (216 k-points) and 19 s (480 k-points) on 16 vCPUs (AMD EPYC).", "Our DFT code, r²SCAN single point with band energies (12 atoms, 300 k-points, bands at 204 k-points): 18 s on 16 vCPUs (AMD EPYC).", "Our DFT code, r²SCAN single point with density of states (12 atoms, 96 k-points, 768-point k-mesh for the density of states): 11 s on 16 vCPUs (AMD EPYC).", "Our DFT code, r²SCAN+SOC single point with density of states (12 atoms, 96 k-points, 768-point k-mesh for the density of states): 33 s on 16 vCPUs (AMD EPYC).", "Together these used 33 vCPU-minutes."]}}